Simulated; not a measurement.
{"formula": "MgCu5Zn4", "space_group": "P4/mmm", "property": "optical response and colour of a metal", "method": {"name": "r²SCAN", "program": "dft", "known_error": "In our tests on 21 metals, its reflectance near 633 nm missed the measured one by 4 percentage points in the median, but by 19 to 28 in copper, TiN and AuAl₂, and in an earlier test by 38 in VN."}, "notes": ["The spectrum is that of independent particles, without local fields or spin–orbit coupling. The free electrons' damping isn't calculated, but taken as 0.1 eV. The transitions between bands are smeared by 0.1 eV, and their lifetimes, which would smooth peaks and dips, are left out.", "A reflectance is a flat surface's at normal incidence, and the colour is that of its mirror reflection in daylight. They and ε are means over polarisations. The film is free-standing and has that mean ε, and the sunlight is AM1.5G. The sphere is far smaller than the wavelength, and a value for a range is a mean over photon energy. The dip is the lowest clear local minimum from 390 to 750 nm, and its place is only rough.", "r²SCAN puts the filled d bands of Cu too high, so any transitions from them begin too low, in a true metal by some tenths of an eV.", "The lowest plasmon is taken as the first energy at which ε₁ rises through zero with an ε₂ under 2, or under 5 if that zero is sharp. The strongest peak of energy loss can lie far higher. Over 8 eV ε₁ often grazes zero, so the plasmon can be many eV wide, and another zero could have counted. Its energy hasn't been tested against measurement."], "structure": {"cell": {"a": 2.967, "c": 14.719}, "sites": [["Mg", "1a", 0, 0, 0], ["Cu", "1d", 0.5, 0.5, 0.5], ["Cu", "2h", 0.5, 0.5, 0.1168], ["Cu", "2h", 0.5, 0.5, 0.3071], ["Zn", "2g", 0, 0, 0.2098], ["Zn", "2g", 0, 0, 0.4036]], "relaxed_in": "r²SCAN", "starting_structure": "a calculated one from the Alexandria database"}, "values": {"unscreened_plasma_energy_of_free_electrons_eV": 8.85, "least_unscreened_plasma_energy_over_polarisations_eV": 8.11, "polarisation_of_plasmon_and_onset": "across c", "lowest_plasmon_eV": 13.2, "interband_onset_eV": null, "reflectance_percent": {"450 nm": 51, "550 nm": 49, "633 nm": 92, "650 nm": 93}, "permittivity_at_633_nm": {"ε1": -12, "ε2": 2.0}, "dip_in_reflectance": {"wavelength_nm": 530, "reflectance_percent": 47}, "interband_ε2": {"0.5 eV": 50, "0.75 eV": 16, "1 eV": 5.4, "1.25 eV": 2.7, "1.5 eV": 1.7, "2 eV": 1.2, "3 eV": 11, "5 eV": 4.4}, "plasmonic_quality_−ε1/ε2_at_633_nm": 6.0, "colour_CIELAB": {"L*": 81, "a*": 22, "b*": 8, "C*": 23}, "sunlight_absorbed_by_an_opaque_piece_percent": 19, "daylight_through_a_10_nm_film_percent": 51, "width_of_hyperbolic_range_eV": 0.0, "absorption_of_a_small_sphere_in_water_um2_per_um3": {"400 to 700 nm": 24, "700 to 1350 nm": 0.61}, "mean_interband_ε2_from_800_to_2500_nm": 11}, "ground_state": {"method": "r²SCAN", "program": "dft", "energy_above_hull_meV_per_atom": 33, "magnetic_order": "none"}, "notes_on_the_results": {"notes": ["The free electrons' plasma energy is 8.85 eV (9.2 across c and 8.1 along c). The plasmon is given for light polarised across c, where the crystal conducts best. With the transitions between bands, the lowest plasmon lies at 13.20 eV, where that polarisation's ε₁ rises through zero and ε₂, with the free electrons' part, is 0.97.", "Up to 8 eV, the mean ε₂ of the transitions between bands has a local peak of 12 at 3.2 eV. For light polarised across c, the ε₂ of the transitions between bands is already over 1 at 0.3 eV, the lowest energy that is looked at, so no onset is given. But it falls under 1 higher up. Counting only energies below 5 eV, it stays there longest from 1.42 eV, and that stretch ends at 2.01 eV. A clear window, in which it stays under 1 just above the plasmon, is looked for only where the plasmon lies under 5 eV.", "At 633 nm, depending on the polarisation, it reflects 92% across c and 90% along c, a contrast of 2 points.", "Between 0.5 and 5 eV, a small sphere of it in water absorbs with its most prominent peak at 2.16 eV, where its cross-section for each volume is 45 μm² per μm³ and ε is −5.3 + 3.9i for the polarisation that absorbs most. By 5 eV that cross-section has risen further, to 118. The sphere's plasmon needs ε₁ near −3.5 and a small ε₂."]}, "run_times": {"this_property": ["r²SCAN single point with independent-particle optics (10 atoms, 484 k-points, 242-point k-mesh for the optics, 121 bands, k·p interpolation between the k-points): 1.8 min on 4 vCPUs (AMD EPYC)."]}}